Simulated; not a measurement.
{"material": "Cmcm Hf₃AlN(001) on I4/mmm NbPd₃(112)", "family": "joints between two conductors", "design": {"substrate": "NbPd3", "film": "Hf3AlN", "fit": 1}, "method": "One abrupt interface between two stoichiometric slabs in vacuum, at 0 K, with the film strained to the substrate. Indices are on the axes of each space group's standard setting. Each crystal was relaxed beforehand in r²SCAN+rVV10 in VASP. The learned potential PET-MAD ranked its faces and endings, and with D3 chose the arrangement, and but for magnetic metals and some other magnets set the film's thinning and inner displacements and each slab's far face, which DFT holds as they are. r²SCAN+rVV10 in our DFT code (PAW, 480 eV, dipole correction) relaxed up to 6 Å on each side of the interface, and the same atoms of each slab alone, for up to three pairs of endings. The values are those of the pair with the highest work of separation less the cost of its two cuts, which is the potential's less what the bare slabs gain in DFT.", "check_against_measurements": {"summary": "The works were compared with published values for 30 pairs. The 6 pairs of solid elements, whose values rest on estimated surface energies, were 0.27 J/m² off (root mean square), but the 24 of a metal on a carbide, nitride or boride, mostly measured as liquid drops and then raised by 28% (the median by which the solid metals' calculated surface energies exceed their liquids' measured surface tensions), were 1.3 J/m² too high on average, and their differences hardly beat predicting none (1.15 against 1.26 J/m²). The work functions of 41 faces, nearly all of elements, were 0.31 eV off, and 0.11 eV too low on average. Works between other compounds, and the distance, are unchecked. About a fifth of the library was added after this comparison: most of its magnets, ordered alloys and semimetals, every crystal of over 24 atoms, and those with Pr, Nd or a noble gas.", "properties": {"work of separation": {"bar": "missed, with an error in a change of 1.18 J/m², against a bar of 0.45 and 1.44 for predicting no change", "least_change_taken_as_resolved": "1.45 J/m²"}, "contact potential": {"bar": "missed, with an error in a change of 0.41 eV, against a bar of 0.30 and 0.82 for predicting no change", "least_change_taken_as_resolved": "0.45 eV"}}}, "warnings": ["Nothing tests how far the two crystals would react in time, or whether this interface could be grown. Other faces, endings or oxygen contents can give very different values."], "substrate": {"formula": "NbPd3", "space_group": "I4/mmm", "lattice_lengths_A": [3.896, 3.896, 7.995], "face": "(112)", "cells_in_the_ending": 1, "outer_planes_before_relaxing": "NbPd₃, NbPd₃ at 2.3 Å", "on_the_relaxed_bare_face": "each element's outermost atom lies at a depth of 0.0 Å for Pd and 0.2 Å for Nb", "bare_work_function_eV": 4.93}, "film": {"formula": "Hf3AlN", "space_group": "Cmcm", "lattice_lengths_A": [3.295, 11.325, 8.834], "face": "(001)", "cells_in_the_ending": 1, "outer_planes_before_relaxing": "HfAl, Hf at 1.8 Å, N at 2.2 Å, Hf at 2.6 Å", "on_the_relaxed_bare_face": "each element's outermost atom lies at a depth of 0.0 Å for Al, 0.3 Å for Hf and 2.5 Å for N", "note": "The lattice lengths are the unstrained crystal's, and the bare levels the strained film's.", "bare_work_function_eV": 4.04}, "fit": "3 cells of Hf₃AlN(001) on 2 of NbPd₃(112), with [3-10] along [1-31], in 53.5 Å² and 93 atoms; the film is strained by −1.8% and −2.7% in the plane and +1.9% along its normal", "values": {"work_of_separation_J_per_m2": 3.91, "shortest_distance_across_A": 2.4, "contact_potential_eV": -0.89}, "standard_errors": {}, "definitions": {"work_of_separation_J_per_m2": "The energy to part the interface into two relaxed slabs, with the film still strained.", "shortest_distance_across_A": "The shortest distance between an atom of the substrate and one of the film.", "contact_potential_eV": "The film's work function less the substrate's, on the bare faces that join."}, "search": ["the learned potential PET-MAD, with D3's dispersion, relaxed 32 placings of 2 pairs of endings, and has a work of separation of 4.04 J/m² for this one", "NbPd₃ ends, before relaxing and in one cell of its face, in NbPd₃, NbPd₃ at 2.3 Å", "Hf₃AlN ends, before relaxing and in one cell of its face, in HfAl, Hf at 1.8 Å, N at 2.2 Å, Hf at 2.6 Å"], "other_endings": ["in the same DFT with Hf₃AlN ending in Hf, N at 0.4 Å, Hf at 0.7 Å, HfAl at 2.6 Å, which ranks 0.36 J/m² behind: contact potential −1.27 eV and work of separation 3.55 J/m², with a bare work function of 3.66 eV for Hf₃AlN and N–Nb nearest across (its joined cell's furthest atom, of Hf, moved 0.29 Å)"], "bonding": "shortest distance across 2.40 Å (Al–Pd, the film's atom first); contacts within 1.17 times their covalent radii and 0.7 Å of both atoms' shortest: Al–Pd 9.3 per nm² at 2.40–2.85 Å, Hf–Pd 11.2 per nm² at 2.59–3.16 Å, Al–Nb 5.6 per nm² at 2.74–3.03 Å, Hf–Nb 3.7 per nm² at 3.13–3.33 Å", "structure": {"cell_A": [[4.855, 5.51, 0.0], [-4.855, 5.51, 0.0], [0.0, 0.0, 38.4]], "symbols": "Nb Pd Pd Pd Nb Pd Pd Pd Nb Pd Pd Pd Nb Pd Pd Pd Nb Pd Pd Pd Nb Pd Pd Pd Nb Pd Pd Pd Nb Pd Pd Pd Nb Pd Pd Pd Nb Pd Pd Pd Nb Pd Pd Pd Nb Pd Pd Pd Hf N Hf Hf Al Hf N Hf Hf Al Hf N Hf Hf Al Hf N Hf Hf Al Hf N Hf Hf Al Hf N Hf Hf Al Hf N Hf Hf Al Hf N Hf Hf Al Hf N Hf Hf Al", "substrate_atoms": 48, "positions_from_the_learned_potential_A": [[1.92, 2.76, 6.83], [1.9, 5.51, 6.6], [-0.57, 6.89, 6.66], [-0.57, 9.65, 6.66], [-1.42, 5.51, 8.83], [-1.38, 8.26, 8.91], [1.03, 4.13, 8.93], [1.03, 1.38, 8.93], [0.16, 2.76, 11.18], [-4.69, 5.51, 11.18], [-2.26, 6.89, 11.18], [2.59, 4.13, 11.18], [-3.17, 5.5, 13.39], [1.71, 2.74, 13.43], [-0.73, 9.65, 13.46], [-0.72, 6.9, 13.42], [-1.58, 8.3, 15.73], [-1.62, 5.54, 15.61], [0.83, 1.36, 15.69], [0.83, 4.11, 15.66], [-0.04, 10.96, 17.99], [-0.06, 2.61, 18.0], [2.29, 4.2, 18.0], [-2.4, 6.9, 17.92], [1.92, 8.27, 6.83], [-2.96, 5.51, 6.6], [-0.57, 1.38, 6.66], [-0.57, 4.14, 6.66], [3.44, 5.51, 8.83], [-1.38, 2.75, 8.91], [1.03, 9.64, 8.93], [1.03, 6.89, 8.93], [0.16, 8.27, 11.18], [0.16, 5.51, 11.18], [2.59, 6.89, 11.18], [-2.26, 4.13, 11.18], [1.7, 5.51, 13.41], [1.7, 8.28, 13.43], [-0.72, 4.13, 13.42], [-0.74, 1.37, 13.45], [-1.58, 2.74, 15.73], [3.24, 5.53, 15.75], [0.84, 6.91, 15.68], [0.82, 9.64, 15.72], [-0.09, 5.5, 17.74], [-0.06, 8.29, 18.1], [-2.38, 4.2, 17.9], [2.29, 6.9, 18.05], [0.11, 8.13, 31.8], [3.34, 4.01, 31.65], [1.72, 5.49, 31.21], [-3.13, 3.65, 29.28], [0.11, 6.82, 29.3], [1.72, 5.52, 27.37], [3.34, 4.08, 27.05], [0.1, 8.15, 26.7], [0.1, 4.5, 24.79], [1.73, 6.83, 24.79], [0.11, 8.12, 22.83], [3.34, 4.06, 22.58], [1.74, 5.52, 22.27], [-3.15, 3.62, 20.35], [0.2, 6.71, 20.15], [-1.51, 2.62, 31.8], [-3.13, 4.01, 31.65], [-4.75, 5.49, 31.21], [0.1, 3.65, 29.28], [3.35, 6.82, 29.3], [-4.75, 5.52, 27.37], [-3.13, 4.08, 27.05], [-1.52, 2.64, 26.7], [3.34, 4.48, 24.8], [0.1, 1.31, 24.78], [-1.51, 2.63, 22.82], [-3.13, 4.07, 22.57], [-4.76, 5.5, 22.25], [0.11, 3.74, 20.36], [3.44, 6.72, 20.19], [1.72, 2.62, 31.8], [0.1, 4.01, 31.65], [-1.52, 5.49, 31.21], [-1.51, 9.16, 29.28], [-3.13, 6.82, 29.3], [-1.52, 5.52, 27.37], [0.1, 4.08, 27.05], [1.72, 2.64, 26.7], [-3.13, 4.49, 24.79], [-1.52, 6.83, 24.78], [1.71, 2.62, 22.82], [0.1, 4.09, 22.57], [-1.53, 5.53, 22.22], [-1.51, 9.1, 20.36], [-3.3, 6.69, 20.16]], "relaxed_positions_A": [[1.92, 2.76, 6.83], [1.9, 5.51, 6.6], [-0.57, 6.89, 6.66], [-0.57, 9.65, 6.66], [-1.42, 5.51, 8.83], [-1.38, 8.26, 8.91], [1.03, 4.13, 8.93], [1.03, 1.38, 8.93], [0.16, 2.76, 11.18], [-4.69, 5.51, 11.18], [-2.26, 6.89, 11.18], [2.59, 4.13, 11.18], [-3.16, 5.51, 13.39], [1.71, 2.74, 13.43], [-0.73, 9.65, 13.46], [-0.71, 6.91, 13.42], [-1.6, 8.29, 15.73], [-1.64, 5.52, 15.58], [0.8, 1.36, 15.7], [0.82, 4.11, 15.67], [-0.04, 10.95, 17.96], [-0.11, 2.61, 18.04], [2.28, 4.17, 18.02], [-2.44, 6.88, 17.92], [1.92, 8.27, 6.83], [-2.96, 5.51, 6.6], [-0.57, 1.38, 6.66], [-0.57, 4.14, 6.66], [3.44, 5.51, 8.83], [-1.38, 2.75, 8.91], [1.03, 9.64, 8.93], [1.03, 6.89, 8.93], [0.16, 8.27, 11.18], [0.16, 5.51, 11.18], [2.59, 6.89, 11.18], [-2.26, 4.13, 11.18], [1.7, 5.51, 13.41], [1.71, 8.28, 13.43], [-0.71, 4.12, 13.42], [-0.73, 1.37, 13.45], [-1.6, 2.73, 15.71], [3.21, 5.52, 15.76], [0.82, 6.91, 15.69], [0.8, 9.64, 15.72], [-0.13, 5.52, 17.76], [-0.08, 8.29, 18.09], [-2.41, 4.18, 17.88], [2.26, 6.89, 18.12], [0.16, 8.11, 31.83], [3.39, 4.0, 31.68], [1.77, 5.48, 31.23], [-3.08, 3.64, 29.31], [0.16, 6.81, 29.32], [1.78, 5.51, 27.39], [3.39, 4.07, 27.07], [0.16, 8.14, 26.73], [0.16, 4.51, 24.81], [1.79, 6.82, 24.81], [0.17, 8.13, 22.85], [3.39, 4.04, 22.59], [1.81, 5.5, 22.28], [-3.08, 3.66, 20.33], [0.3, 6.75, 20.18], [-1.46, 2.6, 31.83], [-3.08, 4.0, 31.68], [-4.7, 5.48, 31.23], [0.16, 3.64, 29.31], [3.4, 6.81, 29.32], [-4.7, 5.51, 27.39], [-3.08, 4.07, 27.07], [-1.46, 2.63, 26.73], [3.39, 4.49, 24.81], [0.15, 1.3, 24.8], [-1.45, 2.64, 22.84], [-3.07, 4.06, 22.58], [-4.71, 5.49, 22.22], [0.18, 3.76, 20.34], [3.49, 6.76, 20.21], [1.78, 2.6, 31.83], [0.16, 4.0, 31.68], [-1.46, 5.48, 31.23], [-1.46, 9.15, 29.31], [-3.07, 6.81, 29.32], [-1.46, 5.51, 27.39], [0.16, 4.07, 27.07], [1.78, 2.63, 26.73], [-3.08, 4.5, 24.8], [-1.46, 6.82, 24.8], [1.77, 2.61, 22.84], [0.16, 4.07, 22.59], [-1.47, 5.53, 22.19], [-1.47, 9.12, 20.35], [-3.26, 6.71, 20.17]], "largest_force_eV_per_A": 0.031}, "run_times": ["structure search with the learned potential PET-MAD and D3 (93 atoms): 161 s on 16 vCPUs (AMD EPYC).", "r²SCAN+rVV10 relaxation of a slab in our DFT code, 5 runs (45 to 93 atoms): 64 to 543 s each on 16 vCPUs (Intel Xeon).", "r²SCAN+rVV10 single point of a slab in our DFT code, 5 runs (45 to 93 atoms): 77 to 545 s each on 16 vCPUs (AMD EPYC, Intel Xeon)."]}